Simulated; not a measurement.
{"formula": "Li4Cu3MnO8", "space_group": "R-3m", "property": "relaxed structure and formation energy", "method": {"name": "r²SCAN+U (U = 1.7 eV on Mn)", "program": "dft", "known_error": "On oxides and halides with a U in our tests, it missed measured formation enthalpies by 0.03 eV per atom and volumes by 1% on average. Its competing phases and elements may have used any of our builds. Put on one zero, their energies agreed within 0.13 meV per atom in nine of ten, but about one magnetic run in fifty ended in another state."}, "notes": ["A learned potential took the relaxation's first steps, and DFT finished it. No distortion of lower symmetry was looked for, except any that an order of spins or orbitals brings, so the crystal may be unstable against one.", "The hull is built from a list of measured and predicted phases of these elements, in the same method. Most of those were relaxed by a learned potential and then loosely by DFT, which in a few left the potential's cell as it was.", "The energies of the metals with a U, and of O₂, F₂ and Cl₂, each have a shift that is fitted to measured formation enthalpies.", "The states at the Fermi level are averaged over about 0.1 eV.", "A label such as Li1 counts that element's sites, in the structure's order.", "The formation energy is relative to bcc Li, fcc Cu, Mn's fitted energy and O₂'s fitted energy.", "Our list of phases has no other structure of this formula, so none was compared.", "The relaxed crystal is itself among the listed phases, one from the Materials Project.", "r²SCAN binds monovalent Cu in oxides too weakly against divalent Cu and the metal, by about 0.1 eV for each Cu atom in our test against measurement. So it makes Cu₂O unstable against CuO and Cu, though the real one is stable.", "r²SCAN+U can choose the wrong magnetic order, or give one to a crystal that really has none."], "caution": "Some of these results are doubtful; see the notes after them.", "structure": {"cell": {"a": 5.798, "c": 14.202}, "sites": [["Li", "3a", 0, 0, 0], ["Li", "9e", 0.5, 0, 0], ["Cu", "9d", 0.5, 0, 0.5], ["Mn", "3b", 0, 0, 0.5], ["O", "6c", 0, 0, 0.2388], ["O", "18h", 0.1565, 0.8435, 0.5768]], "relaxed_in": "r²SCAN+U (U = 1.7 eV on Mn)", "before_relaxation": {"source": "a calculated one from the Alexandria database", "space_group": "R-3m", "cell": {"a": 5.88, "c": 14.447}, "sites": [["Li", "3a", 0, 0, 0], ["Li", "9e", 0.5, 0, 0], ["Cu", "9d", 0.5, 0, 0.5], ["Mn", "3b", 0, 0, 0.5], ["O", "6c", 0, 0, 0.2407], ["O", "18h", 0.1572, 0.8428, 0.577]]}}, "values": {"formation_energy_eV_per_atom": -1.557, "energy_above_hull_meV_per_atom": 50, "band_gap_eV": 0.0, "states_at_fermi_level_per_eV_per_atom": 0.29, "unenhanced_sommerfeld_coefficient_mJ_per_K2_per_mol_of_atoms": 0.69, "density_g_per_cm3": 4.84, "volume_Å3_per_atom": 8.61, "magnetic_order": "antiferromagnetic", "kind_of_order_is_decided_in_this_method": false, "net_moment_μB_per_formula_unit": 0.0, "dimensions_of_bonding": 3, "is_polar": false, "nearest_neighbours_Å": {"Mn–O": 1.91, "Cu–O": 1.96, "Li–O": 2.07}, "neighbours": {"Li1": "6 O at 2.19 Å [LiO₆ octahedron]", "Li2": "6 O (4 at 2.07 and 2 at 2.15 Å) [LiO₆ octahedron, angles 82 to 98°]", "Cu": "6 O (2 at 1.96 and 4 at 2.04 Å) [CuO₆ octahedron, angles 82 to 98°]", "Mn": "6 O at 1.91 Å [MnO₆ octahedron]", "O1": "3 Cu at 1.96 Å and 3 Li at 2.15 Å", "O2": "1 Mn at 1.91 Å, 2 Cu at 2.04 Å and 3 Li (2 at 2.07 and 1 at 2.19 Å)"}, "shortest_distances_of_other_pairs_Å": {"Li–Li": 2.9, "Li–Cu": 2.9, "Li–Mn": 2.9, "Cu–Cu": 2.9, "Cu–Mn": 2.9}, "lowest_mixture_of_other_formulas": [{"formula": "LiCuO2", "space_group": "P2_1/c", "share_of_atoms": 0.5, "formation_energy_eV_per_atom": -1.354, "structure_is_from": "OQMD"}, {"formula": "Li2MnO3", "space_group": "C2/m", "share_of_atoms": 0.375, "formation_energy_eV_per_atom": -2.198, "structure_is_from": "the Materials Project"}, {"formula": "CuO", "space_group": "C2/c", "share_of_atoms": 0.125, "formation_energy_eV_per_atom": -0.845, "structure_is_from": "the Materials Project"}], "energy_above_that_mixture_meV_per_atom": 50}, "notes_on_the_results": {"notes": ["Through its 6 O, Li1 shares edges with 6 Li and 6 Cu, and corners with 6 Mn. Through its 6 O, Li2 shares edges with 6 Li, 4 Cu and 2 Mn, and corners with 6 Cu. Through its 6 O, Cu shares edges with 6 Li, 4 Cu and 2 Mn, and corners with 6 Li. Through its 6 O, Mn shares edges with 6 Li and 6 Cu, and corners with 6 Li.", "The magnetic order is undecided, since the lowest states are too close to rank with confidence.", "The Mn ions lie on a symmetry axis and, by a rough count from the net moment, may have their d level partly filled. Uniform strains that split it led to no clearly lower state, but no run started from a Jahn–Teller distortion that alternates from ion to ion. So r²SCAN+U could have missed a gap that needs such a distortion, or an order of the orbitals or charges.", "Occupations of the d shells' natural orbitals, out of 1 for each spin, with U = 1.7 eV on Mn: Mn, majority 0.99 × 3, 0.50 × 2 and minority 0.32 × 2, 0.12 × 3.", "The electrons with a U may settle in several states, and this is the lowest that a search found in this cell.", "Its Fermi level lies about 0.2 eV above a gap of about 0.7 eV, with 2 electrons between them for every 32 atoms.", "The crystal comes out as a metal with its U, which suits insulators: a U favours moments, and an order of charges or orbitals that would open a gap can be missed."]}, "run_times": {"relaxation_and_ground_state": ["The learned potential PET-OMat, first guess at the structure, which DFT may not use (16 atoms): 6 s on 4 vCPUs (AMD EPYC).", "r²SCAN+U single point, 25 runs: from 10 s (16 atoms, 5×5×5 k-mesh, light settings) to 38 s (32 atoms, 25 k-points, spin-polarised, light settings) on 4 vCPUs (Intel Xeon), summing to 9.9 min.", "r²SCAN+U single point, 15 runs (spin-polarised): from 8 s (16 atoms, 108 k-points, light settings) to 1.8 min (32 atoms, 864 k-points) on 16 vCPUs, summing to 5.6 min.", "r²SCAN+U search for the lowest filling of the orbitals, 2 runs (16 k-points, spin-polarised, light settings): 21 s (16 atoms) and 23 s (32 atoms) on 4 vCPUs (Intel Xeon).", "r²SCAN+U relaxation, 3 runs (spin-polarised): from 24 s (16 atoms, 7×7×7 k-mesh, 6 steps) to 47 s (32 atoms, 196 k-points, 7 steps) on 16 vCPUs (Intel Xeon), summing to 95 s.", "r²SCAN+U single point with band energies (32 atoms, 864 k-points, bands at 98 k-points, spin-polarised): 74 s on 16 vCPUs (Intel Xeon).", "Together these used 3.0 vCPU-hours."]}}